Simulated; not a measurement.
{"formula": "KNO3", "space_group": "Pnma", "property": "Bader charges", "method": {"name": "r²SCAN, with Bader's analysis of the density", "program": "our DFT code", "known_error": "In our tests on over 100 crystals, our DFT code's and VASP's mean charges of an element differed by 0.01 e in the median, and by about 0.3 e at most, in perchlorates, where our DFT code's match a calculation with all the electrons."}, "notes": ["A Bader charge is not an oxidation state: in a salt it's usually smaller, and in an alloy it also counts how the atoms share the space.", "Our own script averages the atoms' charges, and gives any maximum of the density on a bond between two like atoms of a non-metal or metalloid to those atoms.", "The remaining notes are on the crystal's structure and ground state.", "The gap in r²SCAN is typically 20 to 30% too narrow, by our tests."], "structure": {"cell": {"a": 7.464, "b": 5.573, "c": 6.733}, "sites": [["K", "4c", 0.0149, 0.25, 0.1887], ["N", "4c", 0.153, 0.25, 0.6308], ["O", "4c", 0.0548, 0.25, 0.7807], ["O", "8d", 0.2011, 0.0554, 0.5531]], "relaxed_in": "r²SCAN", "starting_structure": "a calculated one from the Materials Project"}, "values": {"mean_charges_e": {"K": 0.89, "N": 0.88, "O": -0.59}, "mean_basin_volumes_Å3": {"K": 18.7, "N": 5.7, "O": 15.2}}, "ground_state": {"method": "r²SCAN", "program": "our DFT code", "energy_above_hull_meV_per_atom": 0, "magnetic_order": "none"}, "run_times": {"this_property": ["Our DFT code, r²SCAN single point with Bader charges (20 atoms, 144 k-points): 22 s on 4 vCPUs (AMD EPYC)."]}}